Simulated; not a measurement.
{"formula": "MnNi5Te", "space_group": "P4/mmm", "property": "optical response and colour of a metal", "method": {"name": "r²SCAN", "program": "dft", "known_error": "In our tests on 21 metals, its reflectance near 633 nm missed the measured one by 4 percentage points in the median, but by 19 to 28 in copper, TiN and AuAl₂, and in an earlier test by 38 in VN."}, "notes": ["The spectrum is that of independent particles, without local fields or spin–orbit coupling. The free electrons' damping isn't calculated, but taken as 0.1 eV. The transitions between bands are smeared by 0.1 eV, and their lifetimes, which would smooth peaks and dips, are left out.", "A reflectance is a flat surface's at normal incidence, and the colour is that of its mirror reflection in daylight. They and ε are means over polarisations. The film is free-standing and has that mean ε, and the sunlight is AM1.5G. The sphere is far smaller than the wavelength, and a value for a range is a mean over photon energy.", "These are the figures of the magnetic order that is given, and can change much with that order. The plasma energy and colour can be far off if the moments are false.", "The lowest plasmon is taken as the first energy at which ε₁ rises through zero with an ε₂ under 2, or under 5 if that zero is sharp. The strongest peak of energy loss can lie far higher. Over 8 eV ε₁ often grazes zero, so the plasmon can be many eV wide, and another zero could have counted. Its energy hasn't been tested against measurement.", "The remaining notes are on the crystal's structure and ground state.", "r²SCAN can give a metal moments that are too large, or that the real one lacks, and can choose the wrong order."], "caution": "The crystal's structure or ground state is in some doubt; see the notes after the results.", "structure": {"cell": {"a": 3.602, "c": 7.137}, "sites": [["Mn", "1a", 0, 0, 0], ["Ni", "1c", 0.5, 0.5, 0], ["Ni", "4i", 0, 0.5, 0.2444], ["Te", "1d", 0.5, 0.5, 0.5]], "relaxed_in": "r²SCAN", "starting_structure": "a calculated one from the Alexandria database"}, "values": {"unscreened_plasma_energy_of_free_electrons_eV": 3.57, "polarisation_of_plasmon_and_onset": "none, as they are those of the mean ε", "lowest_plasmon_eV": 16.19, "interband_onset_eV": null, "reflectance_percent": {"450 nm": 56, "550 nm": 65, "633 nm": 66, "650 nm": 66}, "permittivity_at_633_nm": {"ε1": -11, "ε2": 23}, "interband_ε2": {"0.5 eV": 94, "0.75 eV": 62, "1 eV": 58, "1.25 eV": 46, "1.5 eV": 40, "2 eV": 22, "3 eV": 12, "5 eV": 7.1}, "plasmonic_quality_−ε1/ε2_at_633_nm": 0.5, "colour_CIELAB": {"L*": 84, "a*": -1, "b*": 7, "C*": 7}, "sunlight_absorbed_by_an_opaque_piece_percent": 34, "daylight_through_a_10_nm_film_percent": 22, "width_of_hyperbolic_range_eV": 0.0, "absorption_of_a_small_sphere_in_water_um2_per_um3": {"400 to 700 nm": 17, "700 to 1350 nm": 3.5}, "mean_interband_ε2_from_800_to_2500_nm": 58}, "ground_state": {"method": "r²SCAN", "program": "dft", "energy_above_hull_meV_per_atom": 108, "magnetic_order": "ferromagnetic", "kind_of_order_is_decided_in_this_method": false}, "notes_on_the_results": {"notes": ["The free electrons' plasma energy is 3.57 eV (3.5 across c and 3.6 along c). The mean ε₁ first rises through zero at 0.87 eV, but with an ε₂ of 60 that is too damped to count as a plasmon. The lowest zero that is sharp, or has little loss, is the plasmon at 16.19 eV.", "The mean ε₂ of the transitions between bands is already over 1 at 0.3 eV, the lowest energy that is looked at, so no onset is given. A clear window, in which it stays under 1 just above the plasmon, is looked for only where the plasmon lies under 5 eV.", "At 633 nm, depending on the polarisation, it reflects 62% across c and 72% along c, a contrast of 10 points.", "Between 0.5 and 5 eV, a small sphere of it in water absorbs with its most prominent peak at 3.92 eV, where its cross-section for each volume is 61 μm² per μm³ and ε is −3.1 + 6.6i for the polarisation that absorbs most. By 5 eV that cross-section has risen further, to 74. The sphere's plasmon needs ε₁ near −3.5 and a small ε₂.", "From 0.74 eV to 1.08 eV, ε₁ is negative for one polarisation and positive for another, and that is the widest of several such stretches. But to count as hyperbolic it has to be larger in size than ε₂ in both, and no such range is 0.05 eV wide. Within that stretch it comes nearest at 0.99 eV, where ε is −8.8 + 51i across c and 13 + 76i along c.", "The remaining notes are on the crystal's structure and ground state.", "The magnetic order is undecided, since the lowest states are too close to rank with confidence."]}, "run_times": {"this_property": ["r²SCAN single point with independent-particle optics (7 atoms, 968 k-points, 484-point k-mesh for the optics, 125 bands, k·p interpolation between the k-points, spin-polarised): 2.6 min on 4 vCPUs (AMD EPYC)."]}}